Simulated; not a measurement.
{"formula": "Pt5RhSe12", "space_group": "C2/m", "property": "Bader charges", "method": {"name": "r²SCAN+rVV10, with Bader's analysis of the density", "program": "our DFT code", "known_error": "In our tests on over 100 crystals, our DFT code's and VASP's mean charges of an element differed by 0.01 e in the median, and by about 0.3 e at most, in perchlorates, where our DFT code's match a calculation with all the electrons."}, "notes": ["Sites are numbered by element in the order of the structure's list, and are given only where an element's atoms differ by 0.05 e or more.", "A Bader charge is not an oxidation state: in a salt it's usually smaller, and in an alloy it also counts how the atoms share the space.", "Our own script averages the atoms' charges, and gives any maximum of the density on a bond between two like atoms of a non-metal or metalloid to those atoms.", "Electrons between the atoms, as in an electride, count as an atom's unless the density has a maximum there.", "The values leave out spin–orbit coupling."], "values": {"mean_charges_e": {"Pt": 0.15, "Rh": 0.33, "Se": -0.09}, "charges_of_unlike_sites_e": {"Se1": -0.13, "Se2": -0.06, "Se3": -0.05, "Se4": -0.13}, "mean_basin_volumes_Å3": {"Pt": 17.8, "Rh": 15.4, "Se": 23.1}}, "structure": {"cell": {"a": 6.431, "b": 11.139, "c": 10.869, "beta": 101.41}, "sites": [["Pt", "2a", 0, 0, 0], ["Pt", "4g", 0, 0.3333, 0], ["Pt", "4h", 0, 0.1666, 0.5], ["Rh", "2d", 0, 0.5, 0.5], ["Se", "4i", 0.2096, 0, 0.6211], ["Se", "4i", 0.3742, 0, 0.1223], ["Se", "8j", 0.1256, 0.1667, 0.8774], ["Se", "8j", 0.2061, 0.3345, 0.6211]], "relaxed_in": "r²SCAN+rVV10", "starting_structure": "a calculated one from the Alexandria database"}, "ground_state": {"method": "r²SCAN+rVV10", "program": "our DFT code", "energy_above_hull_meV_per_atom": 12, "magnetic_order": "none"}, "run_times": {"this_property": ["Our DFT code, r²SCAN+rVV10 single point with Bader charges (18 atoms, 320 k-points): 45 s on 16 vCPUs (AMD EPYC)."]}}